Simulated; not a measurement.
{"formula": "V2O5", "space_group": "C2/c", "property": "Raman spectrum", "method": {"name": "harmonic modes at Γ, from force constants, Born charges and Raman tensors by perturbation theory in r²SCAN, with Placzek's formula for a powder's areas at 532 nm and 300 K, off resonance", "program": "The DFT code, with our own scripts for the modes, their symmetries and their areas", "known_error": "In our tests on 40 insulators, half of 110 measured Raman lines were met within 1.4%, and nine in ten within 7%; the line of largest area was the one that is measured strongest in 8 of 10 crystals (whose spectra we took from memory), and no efficiency was set against a measured one."}, "notes": ["Strongest means of largest area. Widths aren't calculated, and a narrow line may stand taller.", "Only a few kinds of bond are examined in naming a mode's motion, so it may also stretch others.", "The remaining notes are on the crystal's structure and ground state.", "A real form can lie above another if it is made at high pressure or temperature. DFT can also misrank two forms, as r²SCAN puts rutile above anatase, and hcp Co above bcc.", "The gap in r²SCAN is typically 20 to 30% too narrow, by our tests."], "caution": "Some of these results are doubtful; see the notes after them.", "values": {"lines_allowed_by_symmetry": 21, "strongest_line_cm-1": 897, "strongest_line_percent_of_area": 26, "strongest_line_efficiency_1e-9_per_cm_per_sr": 6800, "total_efficiency_1e-9_per_cm_per_sr": 27000, "lines": [{"frequency_cm-1": 103, "symmetry": "Bg", "area_percent_of_strongest": 17, "kinetic_energy_and_motion": "V 92%"}, {"frequency_cm-1": 149, "symmetry": "Ag", "area_percent_of_strongest": 7, "kinetic_energy_and_motion": "O 66%, V 34%"}, {"frequency_cm-1": 208, "symmetry": "Ag", "area_percent_of_strongest": 2, "kinetic_energy_and_motion": "O 51%, V 49%"}, {"frequency_cm-1": 217, "symmetry": "Bg", "area_percent_of_strongest": 6, "kinetic_energy_and_motion": "V 61%, O 39%"}, {"frequency_cm-1": 231, "symmetry": "Ag", "area_percent_of_strongest": 33, "kinetic_energy_and_motion": "V 58%, O 42%"}, {"frequency_cm-1": 247, "symmetry": "Bg", "area_percent_of_strongest": 8, "kinetic_energy_and_motion": "O 79%, V 21%"}, {"frequency_cm-1": 292, "symmetry": "Bg", "area_percent_of_strongest": 3, "kinetic_energy_and_motion": "O 75%, V 25%"}, {"frequency_cm-1": 303, "symmetry": "Ag", "area_percent_of_strongest": 2, "kinetic_energy_and_motion": "O 78%, V 22%"}, {"frequency_cm-1": 333, "symmetry": "Bg", "area_percent_of_strongest": 4, "kinetic_energy_and_motion": "O 80%, V 20%"}, {"frequency_cm-1": 343, "symmetry": "Ag", "area_percent_of_strongest": 21, "kinetic_energy_and_motion": "O 82%, V 18%"}, {"frequency_cm-1": 389, "symmetry": "Bg", "area_percent_of_strongest": 11, "kinetic_energy_and_motion": "O 77%, V 23%"}, {"frequency_cm-1": 412, "symmetry": "Ag", "area_percent_of_strongest": 20, "kinetic_energy_and_motion": "O 76%, V 24%"}, {"frequency_cm-1": 443, "symmetry": "Ag", "area_percent_of_strongest": "<1", "kinetic_energy_and_motion": "O 97%"}, {"frequency_cm-1": 447, "symmetry": "Bg", "area_percent_of_strongest": 7, "kinetic_energy_and_motion": "O 88%"}, {"frequency_cm-1": 472, "symmetry": "Bg", "area_percent_of_strongest": 1, "kinetic_energy_and_motion": "O 98%"}, {"frequency_cm-1": 526, "symmetry": "Ag", "area_percent_of_strongest": 45, "kinetic_energy_and_motion": "O 64%, V 36%"}, {"frequency_cm-1": 555, "symmetry": "Bg", "area_percent_of_strongest": 3, "kinetic_energy_and_motion": "O 86%; stretches V–O"}, {"frequency_cm-1": 660, "symmetry": "Ag", "area_percent_of_strongest": 77, "kinetic_energy_and_motion": "O 71%, V 29%; stretches V–O"}, {"frequency_cm-1": 702, "symmetry": "Bg", "area_percent_of_strongest": 18, "kinetic_energy_and_motion": "O 81%, V 19%; stretches V–O"}, {"frequency_cm-1": 897, "symmetry": "Ag", "area_percent_of_strongest": 100, "kinetic_energy_and_motion": "O 74%, V 26%; stretches V–O"}, {"frequency_cm-1": 966, "symmetry": "Bg", "area_percent_of_strongest": 2, "kinetic_energy_and_motion": "O 89%; stretches V–O"}], "optical_modes_by_where_symmetry_allows_them": {"Raman": "10Ag + 11Bg", "infrared": "9Au + 9Bu"}, "mean_electronic_permittivity": 7.94}, "measured": ["Measured on V2O5 (Pmmn): electronic permittivity 4."], "structure": {"cell": {"a": 11.847, "b": 4.647, "c": 5.344, "beta": 103.82}, "sites": [["V", "8f", 0.1413, 0.239, 0.2401], ["O", "4e", 0, 0.1146, 0.25], ["O", "8f", 0.1094, 0.4378, 0.9822], ["O", "8f", 0.2039, 0.0679, 0.6327]], "relaxed_in": "r²SCAN", "starting_structure": "a calculated one from the Materials Project"}, "ground_state": {"method": "r²SCAN", "program": "dft", "energy_above_hull_meV_per_atom": 49, "magnetic_order": "none"}, "notes_on_the_results": {"notes": ["The line at 660 cm⁻¹ is 77% as strong as the strongest, so the calculation's error could make them change places.", "In the vibration at 897 cm⁻¹, with the largest move of an atom taken as 0.1 Å, the first-order changes of length include −0.02 to +0.13 Å for V–O (1.63 to 1.78 Å long, and changing most at 1.63).", "With a least direct gap of only 1.80 eV in r²SCAN, the Raman strengths are rough, and in our test a gap of 1.2 eV gave ZnO the wrong strongest line. They grow fast as a gap narrows, so any error in the gap shows in them, and a laser of 2.33 eV that is near the real gap, or above it, gives other strengths, by resonance.", "A separate calculation of its harmonic spectrum, by frozen waves, found no imaginary mode at its own wavevectors.", "The remaining notes are on the crystal's structure and ground state.", "The crystal lies 49 meV per atom above another structure of this formula, one from our own calculations in space group P4/n.", "Another structure of this formula, a measured one (COD 2020756) in space group Pmmn, lies 37 meV per atom below the crystal."]}, "run_times": {"this_property": ["r²SCAN DFPT Γ-point phonons, permittivity and Born charges with their ground state (14 atoms, 120 k-points, further k-points of its own for the field's response): 29 s on 16 vCPUs (AMD EPYC).", "r²SCAN DFPT Γ-point phonons with their ground state (14 atoms, 420 k-points): 61 s on 16 vCPUs (AMD EPYC).", "r²SCAN DFPT Raman tensors and χ⁽²⁾ with their ground state (14 atoms, 5×5×5 k-mesh, further k-points of its own for the field's response): 1.7 min on 16 vCPUs (AMD EPYC).", "Together these used 51 vCPU-minutes."]}}